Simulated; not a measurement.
{"formula": "Ca8Au2In", "space_group": "C2/m", "property": "optical response and colour of a metal", "method": {"name": "r²SCAN", "program": "dft", "known_error": "In our tests on 21 metals, its reflectance near 633 nm missed the measured one by 4 percentage points in the median, but by 19 to 28 in copper, TiN and AuAl₂, and in an earlier test by 38 in VN."}, "notes": ["The spectrum is that of independent particles, without local fields or spin–orbit coupling. The free electrons' damping isn't calculated, but taken as 0.1 eV. The transitions between bands are smeared by 0.1 eV, and their lifetimes, which would smooth peaks and dips, are left out.", "A reflectance is a flat surface's at normal incidence, and the colour is that of its mirror reflection in daylight. They and ε are means over polarisations. The film is free-standing and has that mean ε, and the sunlight is AM1.5G. The sphere is far smaller than the wavelength, and a value for a range is a mean over photon energy.", "The lowest plasmon is taken as the first energy at which ε₁ rises through zero with an ε₂ under 2, or under 5 if that zero is sharp. The strongest peak of energy loss can lie far higher. Over 8 eV ε₁ often grazes zero, so the plasmon can be many eV wide, and another zero could have counted. Its energy hasn't been tested against measurement."], "structure": {"cell": {"a": 9.366, "b": 13.733, "c": 5.708, "beta": 104.11}, "sites": [["Ca", "4g", 0, 0.2422, 0], ["Ca", "4i", 0.3736, 0, 0.1919], ["Ca", "8j", 0.1936, 0.1304, 0.5831], ["Au", "4h", 0, 0.3174, 0.5], ["In", "2a", 0, 0, 0]], "relaxed_in": "r²SCAN", "starting_structure": "a calculated one from the Alexandria database"}, "values": {"unscreened_plasma_energy_of_free_electrons_eV": 2.29, "least_unscreened_plasma_energy_over_polarisations_eV": 2.15, "polarisation_of_plasmon_and_onset": "in the direction in which the crystal conducts best", "lowest_plasmon_eV": 10.24, "interband_onset_eV": null, "reflectance_percent": {"450 nm": 59, "550 nm": 62, "633 nm": 64, "650 nm": 65}, "permittivity_at_633_nm": {"ε1": -8.0, "ε2": 9.9}, "interband_ε2": {"0.5 eV": 73, "0.75 eV": 54, "1 eV": 36, "1.25 eV": 26, "1.5 eV": 17, "2 eV": 9.5, "3 eV": 3.5, "5 eV": 3.7}, "plasmonic_quality_−ε1/ε2_at_633_nm": 0.81, "colour_CIELAB": {"L*": 83, "a*": -1, "b*": 3, "C*": 3}, "sunlight_absorbed_by_an_opaque_piece_percent": 35, "daylight_through_a_10_nm_film_percent": 43, "width_of_hyperbolic_range_eV": 0.0, "absorption_of_a_small_sphere_in_water_um2_per_um3": {"400 to 700 nm": 45, "700 to 1350 nm": 5.8}, "mean_interband_ε2_from_800_to_2500_nm": 40}, "ground_state": {"method": "r²SCAN", "program": "dft", "energy_above_hull_meV_per_atom": 56, "magnetic_order": "none"}, "notes_on_the_results": {"notes": ["The free electrons' plasma energy is 2.29 eV (2.4 along b, 2.3 along a and 2.1 perpendicular to the ab plane). The plasmon is given for light polarised in the direction in which the crystal conducts best. That polarisation's ε₁ first rises through zero at 0.41 eV, but with an ε₂ of 75 that is too damped to count as a plasmon. The lowest zero that is sharp, or has little loss, is the plasmon at 10.24 eV.", "Up to 8 eV, the mean ε₂ of the transitions between bands has a local peak of 3.7 at 5.1 eV. For light polarised in the direction in which the crystal conducts best, the ε₂ of the transitions between bands is already over 1 at 0.3 eV, the lowest energy that is looked at, so no onset is given. A clear window, in which it stays under 1 just above the plasmon, is looked for only where the plasmon lies under 5 eV.", "At 633 nm, by axis, ε is −9.8 + 10i at 44° from c, −8.3 + 10i at 30° from a and −5.8 + 8.9i along b. Depending on the polarisation, the reflectance runs from 58 to 70%, a contrast of 12 points.", "Between 0.5 and 5 eV, a small sphere of it in water absorbs with its most prominent peak at 3.22 eV, where its cross-section for each volume is 96 μm² per μm³ and ε is −2.6 + 2.5i for the polarisation that absorbs most. The sphere's plasmon needs ε₁ near −3.5 and a small ε₂.", "From 3.60 eV to 4.71 eV, ε₁ is negative for one polarisation and positive for another, and that is the widest of several such stretches. But to count as hyperbolic it has to be larger in size than ε₂ in both, and no such range is 0.05 eV wide. Within that stretch it comes nearest at 4.36 eV, where ε is −0.87 + 2.5i at 7° from c and 0.95 + 2.7i along b."]}, "run_times": {"this_property": ["r²SCAN single point with independent-particle optics (11 atoms, 200 k-points, 100-point k-mesh for the optics, 203 bands, k·p interpolation between the k-points): 73 s on 16 vCPUs (AMD EPYC)."]}}